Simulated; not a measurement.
{"formula": "Cd5OS4", "space_group": "I-4m2", "property": "point defect", "of": {"defect": "interstitial S"}, "method": {"name": "HSE06 supercell at one k-point, with the atoms held where r²SCAN left them after a search in PBEsol, and corrected for its size", "program": "VASP 6.6.1, with our DFT code for the band gap and the permittivities, our DFT code for the step to the valence-band top, and pydefect 0.10.1 for the correction", "known_error": "This sort of defect wasn't checked systematically, but donors' levels deeper than 0.1 eV were 0.3 eV from measured ones on average, and anion vacancies' 0.5 eV. Any check of this hybrid's levels against measurement, here or in the notes, used r²SCAN's step from the supercell's highest filled level to the valence-band top. None was repeated with the hybrid's own step, which is used here. That step is calculated in our DFT code, and is taken to be the same in VASP."}, "notes": ["Charges from +4 to −2 were calculated, in a supercell of 90 atoms whose images lie 12.3 Å apart. There, at one mean-value k-point, away from Γ, VASP relaxed 35 defect structures with PBEsol, and then, with r²SCAN, the best at each charge that the defect held. A relaxation stops, often at its first step in the second functional, once it is predicted to gain under 4 meV more in the first or 8 meV in the second, and that gain is counted. One that runs out of steps may have up to 50 meV left. The size correction (after Kumagai and Oba) uses a static permittivity of 9.7 to 10.2 by axis.", "Each charge's spin was chosen at a k-point that splits degenerate levels, and in PBEsol unless another came close there, so a higher one may be the true one. Only its likeliest places were calculated, so a lower one may have been missed. Only the nearest neighbours are listed, so longer bonds may be left out.", "The remaining notes are on the crystal's structure and ground state.", "The gap of an oxide of Zn, Cd, In or tetravalent Sn in r²SCAN is often half the real one."], "caution": "Some of these results are doubtful; see the notes after them.", "values": {"host_band_gap_eV": 1.74, "stable_charges": [2, 1, 0], "transition_levels": [{"charges": "+2/+1", "above_valence_band_eV": 0.53, "below_conduction_band_eV": 1.21}, {"charges": "+1/0", "above_valence_band_eV": 1.0, "below_conduction_band_eV": 0.74}]}, "structure": {"cell": {"a": 4.093, "c": 27.639}, "sites": [["Cd", "2a", 0, 0, 0], ["Cd", "4e", 0, 0, 0.2165], ["Cd", "4e", 0, 0, 0.3913], ["O", "2c", 0, 0.5, 0.25], ["S", "4f", 0, 0.5, 0.0543], ["S", "4f", 0, 0.5, 0.6627]], "relaxed_in": "r²SCAN", "starting_structure": "a calculated one, made by putting other elements into a structure from the Materials Project or the Crystallography Open Database and relaxing it with the learned potential PET-OMat"}, "ground_state": {"method": "r²SCAN", "program": "our DFT code", "energy_above_hull_meV_per_atom": 48, "magnetic_order": "none"}, "notes_on_the_results": {"notes": ["VASP then ran HSE06 on four of the defect's structures and on the perfect cell, with the atoms held. Those are the states that were stable in r²SCAN or might become so, and the hybrid hasn't tested any other charge. The valence-band top is the perfect cell's highest level, moved by HSE06's own step from its k-point to the true top, and the gap of 1.7 eV is HSE06's by our DFT code. The step from the perfect cell's highest filled level to the valence-band top is 0.10 eV, by two HSE06 runs in our DFT code on r²SCAN's structures: the perfect supercell at its one k-point, and the crystal's own cell on a k-mesh. Having only one k-point shifts that level, usually downwards through the exact exchange, and counting the step from it cancels that error.", "As the Fermi level rises through the gap, the defect's charge goes from +2 to +1, then 0. (+2/+1) lies 0.53 eV above the valence-band top and 1.21 eV below the conduction-band bottom. (+1/0) lies 1.00 eV above the valence-band top and 0.74 eV below the conduction-band bottom. No negative state was found to be stable in the gap.", "Counting from the valence-band top, the study from r²SCAN's energies, in the same gap, has (+2/+1) at 0.34 eV; (+1/0) at 1.01 eV. That study's figures are by VASP.", "At a charge of 0, it has 1 O at 1.67 Å, and one O atom has moved 1.0 Å away from it. At a charge of +1, with one unpaired electron and 86% of the atoms' spin on one S and one O, it has 1 O at 1.58 Å, and one O atom has moved 0.9 Å away from it. At a charge of +2, it has 1 O at 1.58 Å and 1 S at 2.11 Å, and one S atom has moved 0.9 Å towards it.", "At a charge of +1, HSE06 leaves a force of 1.2 eV/Å, net of any in the perfect cell, on an atom, so that state might gain up to some tenths of an eV by relaxing."]}, "run_times": {"this_property": ["Our DFT code, r²SCAN single point (10 atoms, 49 k-points): 9 s on 4 vCPUs (AMD EPYC).", "Our DFT code, HSE06 single point with band energies (10 atoms, 81 k-points, bands at 1 k-point): 65 s on 16 vCPUs (AMD EPYC).", "Our DFT code, r²SCAN single point with band energies (10 atoms, 147 k-points, bands at 4 k-points): 14 s on 4 vCPUs (AMD EPYC).", "Our DFT code, r²SCAN DFPT Γ-point phonons, permittivity and Born charges with their ground state (10 atoms, 128 k-points, further k-points of its own for the field's response): 92 s on 16 vCPUs (AMD EPYC).", "pydefect, finite-size charge corrections, 35 runs: 2 to 5 s each on 4 vCPUs (AMD EPYC), summing to 96 s.", "Our DFT code, HSE06 single point of the perfect supercell for the step to the valence-band top (90 atoms, 1 k-point): 2.4 min on 16 vCPUs (Intel Xeon).", "Our DFT code, HSE06 single point with band edges for the step to the valence-band top (10 atoms, 72 k-points): 71 s on 16 vCPUs (Intel Xeon).", "Its runs, timed or not, include those on the perfect crystal, and the semilocal search for the defect's structures."]}}